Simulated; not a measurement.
{"formula": "BaCuCrF7", "space_group": "Cc", "property": "orbital make-up of the electronic states", "method": {"name": "r²SCAN+U (U = 3 eV on Cu and 1 eV on Cr), with Löwdin's projections of the states", "program": "our DFT code", "known_error": "In our tests on eleven compounds of Cr to Ni, VASP's U, which acts on other orbitals than our DFT code's, gave the d states 1 to 9 points more of the valence edge, in one made the lowest empty state another band's, and moved the d states' centre up by up to 0.4 eV and the anion's p down by up to 0.6 in the five where those were compared, while another choice of orbitals often changes a share by 10 to 60% of itself."}, "notes": ["Our DFT code projects the states on free atoms' orbitals, made orthogonal by Löwdin's method, and our own script averages over energy, so counts and shares are approximate.", "A shell's centre is the mean energy of the middle 80% of its filled states, over all its element's atoms, and its marks are the means around their 10% and 90% points. Its count includes its share of the bonds, so a formally empty shell has one too.", "What a shell has below the lowest energy that is counted, as in the 2s bands of N, O and F, is left out, so its count can be short.", "Energies are from the valence-band top, and states are counted down to −12 eV, or −17 for Ba 5p. A shell may have gaps between its marks, so its centre is a mean and needn't be a level. Weight in a distant band can pull a mark far out, and the centre too.", "The U lowers the filled states of the shell that it acts on and raises the empty ones, so these figures depend on its size.", "The shares of the highest filled and the lowest empty state are means over any states that are degenerate with them. Those within 0.3 eV can differ, since a flatter band nearby can outweigh that state.", "The rest of the states lies in shells that aren't named, such as most elements' outer s, or in no orbital, as between the atoms. Most metals' empty p shells aren't projected on, so their neighbours' counts and shares take in part of that weight.", "The empty d shell of Ba is projected on for the shares, and not for the counts.", "The d shell of Ba is wide enough to take in part of the neighbours' states, so its weight in the filled states can be too high.", "These states are calculated without spin–orbit coupling, which would split Ba 5p.", "The remaining notes are on the crystal's structure and ground state.", "In our tests on five chlorides and bromides, the gap in r²SCAN with a U was up to 1.5 eV too narrow. We have tested no fluoride, whose gap may be several eV too narrow.", "r²SCAN+U can choose the wrong magnetic order, or give one to a crystal that really has none."], "caution": "The crystal's structure or ground state is in some doubt; see the notes after the results.", "structure": {"cell": {"a": 10.674, "b": 9.988, "c": 5.554, "beta": 118.57}, "sites": [["Ba", "4a", 0, 0.1823, 0], ["Cu", "4a", 0.186, 0.404, 0.6221], ["Cr", "4a", 0.3129, 0.1123, 0.857], ["F", "4a", 0.0055, 0.3156, 0.5118], ["F", "4a", 0.1235, 0.4255, 0.2211], ["F", "4a", 0.129, 0.0477, 0.7395], ["F", "4a", 0.2609, 0.2715, 0.9769], ["F", "4a", 0.2618, 0.2013, 0.5223], ["F", "4a", 0.3689, 0.4597, 0.7221], ["F", "4a", 0.3692, 0.0433, 0.2237]], "relaxed_in": "r²SCAN+U (U = 3 eV on Cu and 1 eV on Cr)", "starting_structure": "a calculated one from the Open Quantum Materials Database"}, "values": {"filled_shells": {"Ba 5p": {"electrons_per_atom": 6.0, "centre_eV": -10.0, "lower_mark_eV": -10.1, "upper_mark_eV": -8.9}, "Cu 3d": {"electrons_per_atom": 9.1, "centre_eV": -3.02, "lower_mark_eV": -5.3, "upper_mark_eV": -0.9}, "Cr 3d": {"electrons_per_atom": 3.9, "centre_eV": -2.07, "lower_mark_eV": -5.4, "upper_mark_eV": 0.0}, "F 2p": {"electrons_per_atom": 5.7, "centre_eV": -3.39, "lower_mark_eV": -5.3, "upper_mark_eV": -1.5}}, "shares_within_0.3_eV_of_the_valence_band_top_percent": {"Cr 3d": 58, "F 2p": 31, "Cu 3d": 8, "Ba 5d": 1, "the rest": 3}, "shares_within_0.3_eV_of_the_conduction_band_bottom_percent": {"Cu 3d": 77, "F 2p": 17, "Cr 3d": 2, "Ba 5d": 1, "the rest": 4}, "shares_of_the_highest_filled_state_percent": {"Cr 3d": 64, "F 2p": 30, "Cu 3d": 1, "the rest": 4}, "shares_of_the_lowest_empty_state_percent": {"Cu 3d": 76, "F 2p": 14, "Cr 3d": 4, "Ba 5d": 1, "the rest": 6}, "other_spins_edge_below_the_valence_band_top_eV": 0.7, "other_spins_edge_above_the_conduction_band_bottom_eV": 2.09, "top_and_bottom_have_opposite_spins": false}, "ground_state": {"method": "r²SCAN+U", "program": "our DFT code", "energy_above_hull_meV_per_atom": 10, "magnetic_order": "ferrimagnetic", "kind_of_order_is_decided_in_this_method": false}, "notes_on_the_results": {"notes": ["The highest energy at which Ba 5p holds most of the states is −9.86 eV, and the next band begins 3.50 eV above that.", "The remaining notes are on the crystal's structure and ground state.", "The crystal lies 10 meV per atom above another structure of this formula, one built by analogy with a form of BaCuFeF₇, in space group C2.", "The magnetic order is undecided, since the lowest states are too close to rank with confidence.", "The gap depends on the order: in r²SCAN+U and on the same k-points, another state, with opposed spins and no net moment, has a gap that is 0.10 eV wider.", "The electrons with a U may settle in several states, and this is the lowest that a search found in this cell."]}, "run_times": {"this_property": ["Our DFT code, r²SCAN+U single point with density of states, 2 runs (20 atoms, 80 k-points, 768-point k-mesh for the density of states, spin-polarised): 3.5 to 3.6 min each on 16 vCPUs (AMD EPYC).", "Of these, the runs added for the analysis of the shells (methods run: r²SCAN+U) used 55 vCPU-minutes.", "Of these, the runs added for the analysis of the band edges (methods run: r²SCAN+U) used 57 vCPU-minutes.", "A calculation may also rest on runs that weren't added for it."]}}